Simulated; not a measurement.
{"formula": "ZrV2B2", "space_group": "I4/mmm", "property": "plasma frequency and Fermi velocity", "method": {"name": "r²SCAN", "program": "The DFT code and BoltzTraP2 26.3.1", "known_error": "In our tests on 28 metals, its plasma frequencies missed the measured ones by 13% in the median and were mostly too high, most of all in the magnets Fe and FeSn, at 1.7 and 2.6 times the measured."}, "notes": ["BoltzTraP2 interpolated the bands from 759 irreducible k-points. The sums over the Fermi surface are at 300 K, without spin–orbit coupling. The plasma frequency is Drude's, unscreened. All electrons are taken to have one mean free path λ, which isn't calculated. Correlations that make electrons heavier are left out."], "values": {"plasma_frequency_eV": 4.86, "rms_fermi_velocity_1e5_m_per_s": 5.12, "resistivity_times_mean_free_path_1e-16_ohm_m2": 11.2, "lowest_plasma_frequency_eV": 4.7, "highest_plasma_frequency_eV": 4.93, "resistivity_times_mean_free_path_along_best_axis_1e-16_ohm_m2": 10.8, "resistivity_times_mean_free_path_along_worst_axis_1e-16_ohm_m2": 11.9}, "structure": {"cell": {"a": 3.417, "c": 9.969}, "sites": [["Zr", "2a", 0, 0, 0], ["V", "4d", 0, 0.5, 0.25], ["B", "4e", 0, 0, 0.4111]], "relaxed_in": "r²SCAN", "starting_structure": "a calculated one from the Open Quantum Materials Database"}, "ground_state": {"method": "r²SCAN", "program": "dft", "energy_above_hull_meV_per_atom": 61, "magnetic_order": "none"}, "notes_on_the_results": {"notes": ["The plasma frequency is 4.93 eV in the ab plane and 4.70 along c, with a root mean square of 4.86. On their own k-mesh, these sums have 0.40 states per eV and atom at the Fermi level.", "The resistivity times λ is 10.8 × 10⁻¹⁶ Ω m² in the ab plane and 11.9 along c, with a harmonic mean of 11.2."]}, "run_times": {"this_property": ["r²SCAN single point with band energies, 4 runs (5 atoms, 800 k-points): from 7 s (bands at 117 k-points) to 14 s (bands at 320 k-points) on 4 vCPUs (AMD EPYC), summing to 42 s.", "r²SCAN single point with band energies (5 atoms, 800 k-points, bands at 759 k-points): 7 s on 16 vCPUs (AMD EPYC).", "BoltzTraP2, band interpolation and Boltzmann transport, 3 runs (5 atoms, 4 bands): from 6 s (117 irreducible k-points) to 10 s (759 irreducible k-points) on 4 vCPUs (AMD EPYC), summing to 23 s.", "Together these used 6.2 vCPU-minutes."]}}